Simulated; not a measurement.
{"formula": "Sc2InGa", "space_group": "Pmma", "property": "plasma frequency and Fermi velocity", "method": {"name": "r²SCAN", "program": "The DFT code and BoltzTraP2 26.3.1", "known_error": "In our tests on 28 metals, its plasma frequencies missed the measured ones by 13% in the median and were mostly too high, most of all in the magnets Fe and FeSn, at 1.7 and 2.6 times the measured."}, "notes": ["BoltzTraP2 interpolated the bands from 1890 irreducible k-points. The sums over the Fermi surface are at 300 K, without spin–orbit coupling. The plasma frequency is Drude's, unscreened. All electrons are taken to have one mean free path λ, which isn't calculated. Correlations that make electrons heavier are left out.", "These are the figures of the magnetic order that is given, and can change much with that order."], "caution": "The crystal's structure or ground state is in some doubt; see the notes after the results.", "structure": {"cell": {"a": 4.918, "b": 3.397, "c": 9.819}, "sites": [["Sc", "2e", 0.25, 0, 0.1208], ["Sc", "2e", 0.25, 0, 0.6497], ["In", "2f", 0.25, 0.5, 0.3874], ["Ga", "2f", 0.25, 0.5, 0.884]], "relaxed_in": "r²SCAN", "starting_structure": "a calculated one from the Alexandria database"}, "values": {"plasma_frequency_eV": 2.07, "rms_fermi_velocity_1e5_m_per_s": 2.84, "resistivity_times_mean_free_path_1e-16_ohm_m2": 36.8, "lowest_plasma_frequency_eV": 1.71, "highest_plasma_frequency_eV": 2.3, "resistivity_times_mean_free_path_along_best_axis_1e-16_ohm_m2": 31.4, "resistivity_times_mean_free_path_along_worst_axis_1e-16_ohm_m2": 51.4}, "ground_state": {"method": "r²SCAN", "program": "dft", "energy_above_hull_meV_per_atom": 66, "magnetic_order": "antiferromagnetic", "kind_of_order_is_decided_in_this_method": false}, "notes_on_the_results": {"notes": ["The plasma frequency is 2.30 eV along b, 2.15 along a and 1.71 along c, with a root mean square of 2.07. On their own k-mesh, these sums have 0.42 states per eV and atom at the Fermi level.", "The resistivity times λ is 31.4 × 10⁻¹⁶ Ω m² along b, 33.2 along a and 51.4 along c, with a harmonic mean of 36.8.", "The remaining notes are on the crystal's structure and ground state.", "The magnetic order is undecided, since the lowest states are too close to rank with confidence. Only some starts reach its moments, and DFT often gives such a metal moments that the real one lacks, so this one's may not be real."]}, "run_times": {"this_property": ["r²SCAN single point with band energies, 11 runs (16 atoms, 280 k-points, spin-polarised): from 22 s (bands at 54 k-points) to 2.0 min (bands at 300 k-points) on 16 vCPUs, summing to 14 min.", "BoltzTraP2, band interpolation and Boltzmann transport, 5 runs (16 atoms, 20 bands): from 5 s (54 irreducible k-points) to 41 s (1,890 irreducible k-points) on 4 vCPUs (Intel Xeon), summing to 65 s.", "Together these used 3.7 vCPU-hours."]}}